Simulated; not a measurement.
{"formula": "YScMg2", "space_group": "Fm-3m", "property": "orbital make-up of the electronic states", "method": {"name": "r²SCAN, with Löwdin's projections of the states", "program": "our DFT code", "known_error": "In our tests on 61 crystals, our DFT code and VASP agreed within 0.05 eV on a centre and 1 point on a share nine times in ten, but another choice of orbitals often changes a share by 10 to 60% of itself, and typically moves a centre by 0.1 eV, or by 0.3 for an early metal's d and 0.7 for a metal's p."}, "notes": ["Our DFT code projects the states on free atoms' orbitals, made orthogonal by Löwdin's method, and our own script averages over energy, so counts and shares are approximate.", "A shell's centre is the mean energy of the middle 80% of its filled states, over all its element's atoms, and its marks are the means around their 10% and 90% points. Its count includes its share of the bonds, so a formally empty shell has one too.", "Energies are from the Fermi level, and states are counted down to −17 eV. A shell may have gaps between its marks, so its centre is a mean and needn't be a level. Weight in a distant band can pull a mark far out, and the centre too.", "Densities of states are of both spins, and are converged to about 5%, except beside narrow peaks and in dips. Those at the Fermi level are averaged over about 0.1 eV, so beside a steep edge they take in its tail.", "The rest of the states lies in shells that aren't named, such as most elements' outer s, or in no orbital, as between the atoms. Most metals' empty p shells aren't projected on, so their neighbours' counts and shares take in part of that weight.", "The d shells of Y and Sc are wide enough to take in part of the neighbours' states, so their weight in the filled states and at the Fermi level can be too high."], "caution": "The crystal's structure or ground state is in some doubt; see the notes after the results.", "structure": {"cell": {"a": 7.411}, "sites": [["Y", "4a", 0, 0, 0], ["Sc", "4b", 0.5, 0.5, 0.5], ["Mg", "8c", 0.25, 0.25, 0.25]], "relaxed_in": "r²SCAN", "starting_structure": "a calculated one from the Materials Project"}, "values": {"filled_shells": {"Y 4d": {"electrons_per_atom": 2.7, "centre_eV": -1.09, "lower_mark_eV": -2.7, "upper_mark_eV": -0.2}, "Sc 3d": {"electrons_per_atom": 1.9, "centre_eV": -0.84, "lower_mark_eV": -2.5, "upper_mark_eV": -0.1}}, "states_at_the_fermi_level_per_eV_per_atom": 0.94, "mean_states_per_eV_per_atom_in_ranges_from_the_fermi_level": {"−1.5 to 0 eV": 0.84, "−0.3 to 0 eV": 1.2, "0 to 0.3 eV": 0.83, "0 to 1.5 eV": 0.91}, "shares_at_the_fermi_level_percent": {"Sc 3d": 42, "Y 4d": 36, "the rest": 23}, "states_at_the_fermi_level_per_eV_per_atom_of_its_element": {"Y 4d": 1.33, "Sc 3d": 1.56}}, "ground_state": {"method": "r²SCAN", "program": "our DFT code", "energy_above_hull_meV_per_atom": 11, "magnetic_order": "ferromagnetic"}, "notes_on_the_results": {"notes": ["Within 1.5 eV of the Fermi level the density of states, per eV and atom and averaged over about 0.1 eV, is highest (1.69) at the upper end of that range. Within 1.5 eV of the Fermi level it is lowest (0.40) at the lower end of that range.", "The remaining notes are on the crystal's structure and ground state.", "DFT often gives a metal weak moments that the real one lacks, so this one's may not be real."]}, "run_times": {"this_property": ["Our DFT code, r²SCAN single point with density of states, 4 runs (8 atoms, 1,521-point k-mesh for the density of states, spin-polarised): from 34 s (245 k-points) to 2.6 min (800 k-points) on 16 vCPUs (AMD EPYC), summing to 4.7 min."]}}